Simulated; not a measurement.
{"formula": "YUPu2N4", "space_group": "P2/m", "property": "relaxed structure and formation energy", "method": {"name": "r²SCAN", "program": "dft", "known_error": "On compounds of Pa to Cm in our tests, with or without rVV10, it missed over 50 measured formation enthalpies by 0.07 to 0.08 eV per atom and 147 volumes by 2.2% on average."}, "notes": ["A learned potential took the relaxation's first steps, and DFT finished it. No distortion of lower symmetry was looked for, except any that an order of spins or orbitals brings, so the crystal may be unstable against one.", "The values with spin–orbit coupling rest on a further run, with no atom moved and the spins started along c. All the others leave it out. With Pa to Cm we haven't tested the coupling's effect on the formation energy against measurement, and it can differ much between functionals and between programs.", "The hull is built from a list of measured and predicted phases of these elements, in the same method. Most of those were relaxed by a learned potential and then loosely by DFT, which in a few left the potential's cell as it was.", "In our tests the cohesive energies of 22 transition metals missed by 0.4 eV per atom on average, and a compound carries its elements' errors in proportion.", "In our tests the cohesive energies of Th to Cm missed by up to 1 eV per atom.", "The density takes Pu's mass number as 244.", "The states at the Fermi level are averaged over about 0.1 eV.", "A label such as Pu1 counts that element's sites, in the structure's order.", "Our list of phases has no other structure of this formula, so none was compared.", "A partly filled 5f shell has several states in r²SCAN, and a calculation can end in one that is up to 0.1 eV per atom above the lowest, with another gap and another ranking of the magnetic orders. In our tests, r²SCAN's volumes for metals with moments on uranium, plutonium or americium ran from 6% too small to 15% too large. In our tests against measurement, r²SCAN bound U₂N₃ too strongly, by 0.12 to 0.15 eV per atom, though it had UN's formation energy right.", "The moments on uranium and plutonium are the spins alone, without the orbital moment, which opposes the spin and is usually as large or larger. The real moments on uranium and plutonium, and their order, may be quite different, and in many such metals they vanish. With five 5f electrons plutonium's real moment is about 1 μB at most, and with six it is zero, so a larger spin here doesn't mean a larger real moment.", "Uranium and plutonium have no stable isotopes, so this crystal is radioactive.", "r²SCAN can give a metal moments that are too large, or that the real one lacks, and can choose the wrong order."], "caution": "Some of these results are doubtful; see the notes after them.", "values": {"formation_energy_eV_per_atom": -1.689, "energy_above_hull_meV_per_atom": 0, "cohesive_energy_eV_per_atom": 6.09, "band_gap_eV": 0.0, "states_at_fermi_level_per_eV_per_atom": 0.4, "unenhanced_sommerfeld_coefficient_mJ_per_K2_per_mol_of_atoms": 0.95, "density_g_per_cm3": 12.04, "volume_Å3_per_atom": 15.01, "magnetic_order": "ferromagnetic", "kind_of_order_is_decided_in_this_method": false, "net_moment_μB_per_formula_unit": 10.32, "formation_energy_with_spin_orbit_eV_per_atom": -1.707, "band_gap_with_spin_orbit_eV": 0.0, "states_at_fermi_level_with_spin_orbit_per_eV_per_atom": 0.59, "dimensions_of_bonding": 3, "is_polar": false, "nearest_neighbours_Å": {"U–N": 2.29, "Y–N": 2.42, "Pu–N": 2.51}, "neighbours": {"Y": "6 N (2 at 2.42 and 4 at 2.44 Å), 4 U at 3.46 Å, 2 Y at 3.48 Å and 6 Pu at 3.51 Å [YN₆ octahedron, angles 84 to 96°]", "U": "6 N (2 at 2.29 and 4 at 2.35 Å), 4 Y at 3.46 Å, 2 U at 3.48 Å and 6 Pu at 3.51 Å [UN₆ octahedron, angles 84 to 96°]", "Pu1": "6 N (4 at 2.61 and 2 at 2.63 Å), 6 Pu (4 at 3.46 and 2 at 3.48 Å), 2 U at 3.51 Å and 4 Y at 3.51 Å [PuN₆ octahedron, angles 84 to 96°]", "Pu2": "6 N at 2.51 Å, 6 Pu (4 at 3.46 and 2 at 3.48 Å), 2 Y at 3.51 Å and 4 U at 3.51 Å [PuN₆ octahedron, angles 82 to 98°]", "N1": "2 U at 2.35 Å, 1 Y at 2.42 Å and 3 Pu (1 at 2.51 and 2 at 2.61 Å)", "N2": "1 U at 2.29 Å, 2 Y at 2.44 Å and 3 Pu (2 at 2.51 and 1 at 2.63 Å)"}, "lowest_mixture_of_other_formulas": [{"formula": "UPu3N4", "space_group": "P2/c", "share_of_atoms": 0.6, "formation_energy_eV_per_atom": -1.581, "structure_is_from": "Alexandria"}, {"formula": "Y5UN6", "space_group": "C2/m", "share_of_atoms": 0.3, "formation_energy_eV_per_atom": -1.909, "structure_is_from": "Alexandria"}, {"formula": "UPuN2", "space_group": "R-3m", "share_of_atoms": 0.1, "formation_energy_eV_per_atom": -1.571, "structure_is_from": "the Materials Project"}], "energy_above_that_mixture_meV_per_atom": -11}, "structure": {"cell": {"a": 6.097, "b": 3.485, "c": 5.977, "beta": 108.93}, "sites": [["Y", "1a", 0, 0, 0], ["U", "1f", 0, 0.5, 0.5], ["Pu", "1e", 0.5, 0.5, 0], ["Pu", "1g", 0.5, 0, 0.5], ["N", "2m", 0.22, 0, 0.7282], ["N", "2n", 0.2264, 0.5, 0.2607]], "relaxed_in": "r²SCAN", "before_relaxation": {"source": "a calculated one from the Alexandria database", "space_group": "P2/m", "cell": {"a": 6.004, "b": 3.48, "c": 6.013, "beta": 109.28}, "sites": [["Y", "1a", 0, 0, 0], ["U", "1f", 0, 0.5, 0.5], ["Pu", "1e", 0.5, 0.5, 0], ["Pu", "1g", 0.5, 0, 0.5], ["N", "2m", 0.2349, 0, 0.7355], ["N", "2n", 0.2421, 0.5, 0.2627]]}}, "notes_on_the_results": {"notes": ["Through its 6 N, Y shares edges with 2 Y, 4 U and 6 Pu, and corners with 6 Pu. Through its 6 N, U shares edges with 4 Y, 2 U and 6 Pu, and corners with 6 Pu. Through its 6 N, Pu1 shares edges with 4 Y, 2 U and 6 Pu, and corners with 6 U. Through its 6 N, Pu2 shares edges with 2 Y, 4 U and 6 Pu, and corners with 6 Y.", "The formation energy is relative to hcp Y (ferromagnetic in r²SCAN, unlike the real metal; the moments lower that metal by about 40 meV per Y atom), α-U, distorted δ-Pu (not its usual form, antiferromagnetic in r²SCAN, unlike the real metal) and N₂ molecules.", "The magnetic order is undecided, since the lowest states are too close to rank with confidence.", "DFT can miss strong correlation in the 5f bands of uranium and plutonium, so the real states at the Fermi level may be quite different.", "Spin–orbit coupling's change in the states at the Fermi level is so large that it may come from a sharp peak in the density of states, and is then unreliable."]}, "run_times": {"relaxation_and_ground_state": ["The learned potential PET-OMat, first guess at the structure, which DFT may not use (8 atoms): 11 s on 4 vCPUs (AMD EPYC).", "r²SCAN single point (8 atoms, 80 k-points, spin-polarised): 71 s on 4 vCPUs (Intel Xeon).", "r²SCAN single point, 18 runs (spin-polarised): from 26 s (8 atoms, 384 k-points, light settings) to 6.8 min (32 atoms, 96 k-points, light settings) on 16 vCPUs (Intel Xeon), summing to 40 min.", "r²SCAN relaxation, 2 runs (spin-polarised): 4.8 min (8 atoms, 336 k-points, 9 steps) and 6.5 min (16 atoms, 168 k-points, 7 steps) on 16 vCPUs (Intel Xeon).", "r²SCAN single point with band energies (8 atoms, 686 k-points, bands at 514 k-points, spin-polarised): 1.8 min on 16 vCPUs (Intel Xeon).", "r²SCAN single point with density of states (8 atoms, 150 k-points, 1,200-point k-mesh for the density of states, spin-polarised): 77 s on 16 vCPUs (Intel Xeon).", "r²SCAN+SOC single point with density of states (8 atoms, 150 k-points, 1,200-point k-mesh for the density of states): 4.2 min on 16 vCPUs (Intel Xeon).", "Together these used 16 vCPU-hours."]}}